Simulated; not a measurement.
{"formula": "Zr2Fe3Si4", "space_group": "Cmce", "property": "altermagnetism and spin splitting", "method": {"name": "r²SCAN", "program": "dft", "known_error": "Its classing of a given order agreed with a second analysis for all 137 antiferromagnets in our tests, so it is as sure as the calculated order and structure."}, "notes": ["The remaining notes are on the crystal's structure and ground state.", "r²SCAN puts the magnetic metals Cr, Fe and Co too low in energy beside many of their compounds, so one that has been made can seem unstable, most of all where that element is among its competing phases.", "r²SCAN can give a metal moments that are too large, or that the real one lacks, and can choose the wrong order."], "caution": "The crystal's structure or ground state is in some doubt; see the notes after the results.", "values": {"is_altermagnet": false, "largest_spin_moment_within_a_sphere_μB": 2.05, "best_other_order_less_best_altermagnet_meV_per_magnetic_atom": -36}, "structure": {"cell": {"a": 5.143, "b": 14.078, "c": 6.877}, "sites": [["Zr", "8f", 0, 0.1043, 0.4017], ["Fe", "4a", 0, 0, 0], ["Fe", "8e", 0.25, 0.2704, 0.25], ["Si", "8e", 0.25, 0.4384, 0.25], ["Si", "8f", 0, 0.1746, 0.0225]], "relaxed_in": "r²SCAN", "starting_structure": "a calculated one from the Alexandria database"}, "ground_state": {"method": "r²SCAN", "program": "dft", "energy_above_hull_meV_per_atom": 45, "magnetic_order": "antiferromagnetic", "kind_of_order_is_decided_in_this_method": false}, "notes_on_the_results": {"notes": ["In the calculated order, spins are parallel out to 2.57 Å, and opposed in all of the Fe2–Fe2 pairs at 3.49 Å and in all of the Fe1–Fe2 pairs at 3.88 Å. An element's sites are numbered as they come in the structure. The real crystal's pattern can be another.", "It isn't an altermagnet, since a translation takes one spin's atoms to the other's, which makes the two spins' bands the same at every k-point. Of the orders that were searched, the best altermagnet lies 36 meV per Fe higher. That compares the best order of each sort on the structure and k-points of the search's rougher runs, and so leaves out what each gains by relaxing.", "The remaining notes are on the crystal's structure and ground state.", "The magnetic order is undecided, since the lowest states are too close to rank with confidence."]}}